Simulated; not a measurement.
{"formula": "V6C5", "space_group": "P3_112", "property": "vacancy", "of": {"defect": "V vacancy", "site": ["V", "6c", 0.4719, 0.2223, 0.2518], "charge": 0}, "method": {"name": "r²SCAN supercell, relaxed in a fixed cell", "program": "dft", "known_error": "In 25 pure metals the vacancy's energy was 0.3 eV from the measured one on average and up to 1.1 eV off; no alloy or metallic compound was checked, and of magnetic compounds only two oxides, whose O vacancies were 0.3 and 0.9 eV too high."}, "notes": ["It is in a supercell of 99 atoms that repeats every 8.8 Å.", "In the compound the chemical potential of V is at most its element's, and wherever it is lower, the vacancy costs less by as much.", "An element's sites are numbered in the order in which the structure lists them."], "caution": "The crystal's structure or ground state is in some doubt; see the notes after the results.", "values": {"formation_energy_with_its_atom_put_in_its_element_eV": 4.24, "the_same_with_no_atom_moved_eV": 4.51, "element_as": "bcc V (space group Im-3m)", "change_of_net_moment_muB": 0.0}, "structure": {"cell": {"a": 5.083, "c": 14.3}, "sites": [["V", "6c", 0.1357, 0.2475, 0.4094], ["V", "6c", 0.1109, 0.5844, 0.2509], ["V", "6c", 0.4719, 0.2223, 0.2518], ["C", "3a", 0.1078, 0.8922, "1/3"], ["C", "3a", 0.4439, 0.5561, "1/3"], ["C", "3a", 0.7798, 0.2202, "1/3"], ["C", "3b", 0.4461, 0.5539, "5/6"], ["C", "3b", 0.7798, 0.2202, "5/6"]], "relaxed_in": "r²SCAN", "starting_structure": "a measured one from the Crystallography Open Database"}, "ground_state": {"method": "r²SCAN", "program": "dft", "energy_above_hull_meV_per_atom": 0, "magnetic_order": "none"}, "notes_on_the_results": {"notes": ["Of the sites that DFT relaxed, the cheapest is V3.", "Relaxing moves the nearest atoms: 5 C by 0.02 Å outwards on average.", "A learned potential (PET-OMat) gave DFT its first guesses, and found no other low minimum by pushing the atoms around this vacancy. Also relaxed: V2, 0.02 eV higher (its largest move is V's 0.07 Å); V1, 0.44 eV higher (its largest move is V's 0.07 Å). Part of that comparison is only on the relaxation's coarser k-points.", "The remaining notes are on the crystal's structure and ground state.", "Learned potentials relaxed some other structures of this formula and put them higher, and DFT didn't calculate them, so one may still be lower."]}, "run_times": {"this_property": ["The learned potential PET-OMat, relaxations of a supercell with a vacancy (98 atoms, 3 defect positions): 1.9 min on 16 vCPUs (AMD EPYC).", "r²SCAN relaxation in a fixed cell, 2 runs (98 atoms, 18 k-points, 4 steps): 62 to 69 s each on 16 vCPUs (AMD EPYC).", "r²SCAN relaxation in a fixed cell, 2 runs (18 k-points, 4 steps): 4 s (98 atoms) and 5 s (99 atoms) on one H100 GPU.", "r²SCAN single point, 8 runs (98 atoms): from 47 s (18 k-points) to 6.9 min (196 k-points) on 16 vCPUs (AMD EPYC), summing to 27 min.", "r²SCAN single point, 3 runs (98 atoms, 18 k-points): from 4 s to 5 s (spin-polarised) on one H100 GPU, summing to 13 s.", "r²SCAN single point, 2 runs (33 atoms): 32 s (54 k-points) and 97 s (588 k-points) on 4 vCPUs.", "Together these used 8.5 vCPU-hours and 22 s of an H100.", "Its runs, timed or not, include those on the perfect crystal, but not any shared ones behind its element's energy."]}}